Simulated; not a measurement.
{"material": "amorphous Al₃₁Ti₂₄B₂₃Si₂₂ oxide", "nominal_atomic_percent": {"Al": 11.36, "B": 8.42, "O": 63.37, "Si": 8.06, "Ti": 8.79}, "how_its_cells_were_made": "The learned potential PET-MAD-S 1.6 cooled 6 melts of about 100 atoms (starting temperature 3600 to 4200 K) at 99 to 120 K/ps, with its pressure corrected to DFT's, to 45% of their starting temperature, and then to 300 K in a few ps. VASP, in r²SCAN+rVV10 without spin, then relaxed each glass's atoms and volume at 0 K. Springs kept the hot anions from pairing. So fast a quench leaves more disorder than a real glass has, and the composition may really crystallise or unmix.", "cell": "Number 6 of 6. One cell's values scatter about the glass's.", "atoms_in_the_cell": {"Al": 12, "B": 8, "O": 64, "Si": 8, "Ti": 9}, "structure": {"method": "A learned potential's quench, last relaxed in r²SCAN+rVV10 by our DFT code.", "cubic_cell_side_angstrom": 10.864, "positions_angstrom": {"Al": [[1.82, 1.03, 6.88], [4.12, 1.23, 0.48], [10.63, 7.93, 6.1], [7.89, 3.87, 6.24], [1.55, 7.03, 4.34], [3.44, 4.86, 9.57], [0.94, 7.01, 1.05], [8.29, 0.29, 2.71], [5.86, 6.55, 0.56], [10.66, 1.47, 0.87], [7.03, 7.18, 3.45], [1.71, 9.87, 4.8]], "B": [[8.12, 6.46, 9.91], [4.53, 7.48, 3.9], [8.16, 8.67, 5.61], [10.69, 1.22, 8.94], [9.01, 10.44, 9.38], [10.83, 2.91, 7.28], [3.79, 0.94, 5.26], [2.05, 2.89, 0.38]], "O": [[5.11, 1.23, 5.39], [4.73, 2.59, 1.37], [1.34, 6.33, 2.64], [9.31, 4.82, 5.8], [7.07, 2.54, 10.52], [10.55, 8.22, 1.2], [2.71, 0.07, 7.95], [2.47, 1.66, 0.11], [1.61, 5.61, 5.49], [4.24, 6.37, 10.15], [9.38, 0.78, 4.14], [9.1, 3.88, 0.5], [6.77, 0.51, 3.51], [4.83, 3.92, 9.05], [8.94, 1.54, 1.51], [2.27, 7.8, 0.37], [7.51, 0.25, 6.07], [7.32, 8.39, 6.68], [1.39, 8.37, 5.64], [7.13, 3.29, 2.17], [10.6, 3.99, 8.26], [10.02, 0.1, 8.54], [6.92, 5.77, 10.12], [7.76, 10.35, 8.88], [2.21, 5.33, 8.4], [2.9, 1.93, 5.77], [0.82, 2.94, 1.18], [3.96, 4.65, 5.75], [1.04, 9.2, 3.31], [5.43, 6.42, 4.19], [5.4, 5.19, 1.5], [0.36, 5.47, 0.45], [9.75, 2.23, 6.64], [3.63, 8.89, 9.28], [2.17, 3.79, 3.45], [10.32, 4.52, 3.36], [4.29, 10.74, 1.64], [0.73, 1.81, 8.06], [3.24, 7.46, 4.05], [10.4, 1.91, 10.06], [7.2, 10.13, 1.33], [5.19, 3.84, 3.72], [5.11, 10.1, 7.58], [9.3, 10.09, 10.63], [3.26, 10.65, 4.83], [5.33, 8.49, 3.39], [6.55, 4.96, 5.93], [8.18, 7.78, 10.18], [7.6, 3.62, 7.98], [0.96, 3.45, 6.39], [9.29, 9.7, 2.48], [10.42, 6.9, 4.61], [2.55, 4.08, 0.01], [4.63, 0.45, 9.87], [10.8, 6.87, 7.45], [8.12, 5.86, 3.62], [4.96, 8.2, 0.62], [0.51, 0.05, 1.45], [7.83, 8.43, 4.36], [9.43, 9.24, 5.97], [7.41, 2.59, 5.15], [0.69, 0.17, 5.78], [7.14, 7.46, 1.65], [9.2, 5.76, 9.49]], "Si": [[5.54, 3.72, 2.14], [0.02, 9.56, 2.13], [9.48, 5.55, 4.37], [3.98, 10.39, 8.74], [8.0, 2.79, 0.94], [6.66, 1.22, 4.96], [5.34, 4.89, 4.94], [3.66, 7.86, 10.48]], "Ti": [[9.63, 0.55, 5.81], [6.84, 9.97, 7.39], [8.48, 8.78, 0.86], [0.84, 5.36, 7.27], [6.57, 3.9, 9.34], [0.89, 4.51, 2.36], [5.52, 9.57, 1.88], [10.24, 4.46, 10.11], [2.42, 3.88, 5.23]]}}, "density": {"method": "The volume that VASP's r²SCAN+rVV10 gave after the learned potential's quench.", "known_error": "It was 4% from the measured density (root mean square) in 45 oxide glasses and dense films.", "g_per_cm3": 2.71}, "thermal_conductivity": {"method": "Calculated by the harmonic theory of Allen and Feldman, in r²SCAN+rVV10 without spin, by our plane-wave PAW DFT code. That relaxed the cell's atoms again at its volume, to 0.003 eV/Å, and found its force constants by perturbation theory, at 500 eV and Γ. They were interpolated to 4×4×4 wavevectors, with the long-ranged forces of the Born charges. A mode's diffusivity sums its couplings to the others by the heat flux, and we gave that sum's delta function a Gaussian's standard deviation of 1.5 meV, which is four spacings of the lower half of the modes. The modes have Bose–Einstein statistics, and the structure is frozen at every temperature. Anharmonicity, the long free paths of sound waves, any electrons' heat and a film's interfaces are left out.", "known_error": "It usually reads low, and it failed its check on films. For about 55 bulk oxide glasses at room temperature, it gave a median 0.8 of the measured value, and 0.65 to 1.1 for eight in ten. About a quarter of those were measured as diffusivities, which we multiplied by our own heat capacities. For 19 oxide and nitride films the median was 0.8 too, but that range was 0.5 to 1.6, and it predicted the changes between one laboratory's films no better than assuming none. In–Zn and In–Ga–Zn oxides read 0.45 to 0.75, and no oxide of Hf or Zr could be checked. Other temperatures are nearly unchecked, and the cold values can be much lower still, as Si₃N₄'s was at 100 K.", "at_300_k_w_per_m_k": 0.93, "along_x_y_and_z_at_300_k_w_per_m_k": [1.03, 0.941, 0.823], "by_temperature_w_per_m_k": {"100 K": 0.453, "150 K": 0.636, "200 K": 0.765, "250 K": 0.859, "300 K": 0.93, "400 K": 1.02, "500 K": 1.08, "600 K": 1.12}}, "dielectric_response": {"method": "Perturbation theory in r²SCAN+rVV10 by our DFT code, on a shifted 2×2×2 mesh, with the ions' part from the harmonic modes at Γ. One soft mode can dominate that part in a cell.", "known_error": "These weren't themselves checked against measurements. In 356 oxide cells both constants were a median 2% above those of a method in VASP, whose static constant erred by about 25% against measured oxides. That one was 1.6 to 1.8 times too high for five of nine films with much La or Zr, and only 0.4 to 0.6 of the four highest measured constants, those of Nb₂O₅, SrTa₂O₆, LaLuO₃ and a bismuth borate.", "electronic_dielectric_constant": 2.89, "static_dielectric_constant": 7.27, "mean_born_charges_e": {"Al": 2.99, "B": 2.46, "O": -1.84, "Si": 3.36, "Ti": 3.95}}, "run_times": ["r²SCAN+rVV10 relaxation, perturbation theory with a field and Allen–Feldman sums in our DFT code (101 atoms): 412 s on 16 vCPUs (AMD EPYC)."]}